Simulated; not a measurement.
{"formula": "CoNi", "space_group": "R-3m", "property": "electric field gradients and quadrupole couplings", "method": {"name": "r²SCAN", "program": "our DFT code", "known_error": "In our tests on 74 crystals, none a known magnet or with a U, 83 quadrupole couplings lay typically 10% from the measured ones, but small ones can be far off, and in four salts with nearly degenerate d orbitals Fe's Mössbauer splittings were mostly 1.6 to 3 times too large."}, "notes": ["The gradients are for atoms at rest. Vzz is the tensor's principal value of largest size. A coupling is the size of eQVzz/h, for the isotope's tabulated quadrupole moment Q (Stone, IAEA, INDC(NDS)-0833, 2021).", "The gradient at Ni is less sure than the known error says. In our repeats of gradients over 0.3 × 10²¹ V/m² that passed our other checks, our DFT code's and VASP's sizes differed by over a quarter at 17 of 48 sites of Ni and 12 of 44 of Ir, against 4% of all others.", "The gradients are those of the magnetic state, whose order, uneven filling of the orbitals or slight distortion can give a site a gradient or an asymmetry that the structure's symmetry forbids. Where it makes a site's atoms differ, the largest is given. An NQR line leaves out the hyperfine field of that order, which would split it.", "The remaining notes are on the crystal's structure and ground state.", "r²SCAN puts the magnetic metals Cr, Fe and Co too low in energy beside many of their compounds, so one that has been made can seem unstable, most of all where that element is among its competing phases.", "r²SCAN can give a metal moments that are too large, or that the real one lacks, and can choose the wrong order."], "caution": "Some of these results are doubtful; see the notes after them.", "structure": {"cell": {"a": 2.463, "c": 24.215}, "sites": [["Co", "6c", 0, 0, 0.1254], ["Ni", "6c", 0, 0, 0.3752]], "relaxed_in": "r²SCAN", "starting_structure": "a calculated one from the Alexandria database"}, "values": {"sites": {"Co": {"Vzz_1e21_V_per_m2": 0.85, "asymmetry": 0.0, "Vzz_axis": "along c", "isotope": "59Co", "quadrupole_coupling_size_MHz": 8.63, "highest_NQR_line_MHz": 1.85}, "Ni": {"Vzz_1e21_V_per_m2": 0.67, "asymmetry": 0.0, "isotope": "61Ni", "quadrupole_coupling_size_MHz": 2.62, "highest_NQR_line_MHz": 1.31}}}, "ground_state": {"method": "r²SCAN", "program": "our DFT code", "energy_above_hull_meV_per_atom": 35, "magnetic_order": "ferromagnetic"}, "notes_on_the_results": {"notes": ["By Löwdin's projections, Co's d orbitals hold 7.76 electrons, and dxy + dx²−y² − (dxz + dyz)/2 − dz² is +0.03, with z along the axis of Vzz. These counts move charge from anions to cations, so they compare only between sites with like neighbours, and to about 0.03 electron. A positive imbalance makes Vzz more positive, but uneven p orbitals, which aren't counted, often outweigh it.", "At Ni, a coarser mesh of k-points may change the gradient by up to a quarter, or by 0.04 × 10²¹ V/m² where it is small.", "The remaining notes are on the crystal's structure and ground state.", "The crystal lies 35 meV per atom above another structure of this formula, one from our own calculations in space group Pmma."]}, "run_times": {"this_property": ["Our DFT code, r²SCAN single point with electric field gradients, 2 runs (4 atoms, spin-polarised): 78 s (11,664 k-points) and 2.4 min (27,648 k-points) on 16 vCPUs (Intel Xeon).", "Our DFT code, r²SCAN single point (4 atoms, 6,272 k-points, spin-polarised): 41 s on 16 vCPUs (AMD EPYC).", "Together these used 70 vCPU-minutes."]}}